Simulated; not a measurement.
{"formula": "Rb2Li2P2S6", "space_group": "C2/m", "property": "spin–orbit splittings at the band edges", "method": {"name": "r²SCAN with spin–orbit coupling", "program": "dft", "known_error": "In our tests on 11 semiconductors with no atom heavier than tellurium, r²SCAN's split-off energies were typically 5% under the measured ones (in Carrier and Wei, arXiv:cond-mat/0403409), while its gaps are usually too narrow, and its spin splittings have had only one test against measurement (Sakano et al., arXiv:1205.3005)."}, "notes": ["The bands, and so the gap, were made self-consistent with spin–orbit coupling, with no atom moved.", "The crystal has an inversion, which with time reversal keeps every level twofold, so no band's spins are split.", "Coordinates of k are in the reciprocal axes of the conventional cell.", "The remaining notes are on the crystal's structure and ground state.", "The gap in r²SCAN+rVV10 is typically 20 to 30% too narrow, by our tests."], "structure": {"cell": {"a": 12.154, "b": 7.016, "c": 7.166, "beta": 99.89}, "sites": [["Rb", "4i", 0.1651, 0, 0.7184], ["Li", "4g", 0, 0.304, 0], ["P", "4i", 0.4821, 0, 0.65], ["S", "4i", 0.3704, 0, 0.1647], ["S", "8j", 0.1007, 0.2547, 0.3184]], "relaxed_in": "r²SCAN+rVV10", "starting_structure": "a calculated one from the Alexandria database"}, "values": {"r²SCAN_gap_without_the_coupling_eV": 2.84, "r²SCAN_gap_with_the_coupling_eV": 2.84, "valence_top_at": "near k = (0.25, 0, 0.12)", "conduction_bottom_at": "near k = (0.58, 0, −0.52)", "valence_spin_splitting_meV": 0, "valence_spin_splitting_coefficient_α_eV_Å": 0, "conduction_spin_splitting_meV": 0, "conduction_spin_splitting_coefficient_α_eV_Å": 0}, "ground_state": {"method": "r²SCAN+rVV10", "program": "dft", "energy_above_hull_meV_per_atom": 47, "magnetic_order": "none"}, "notes_on_the_results": {"notes": ["Without the coupling, neither edge is a threefold level that lies clear of the other bands, so no split-off energy is given."]}, "run_times": {"this_property": ["r²SCAN single point, 2 runs (12 atoms): 8 s (36 k-points) and 13 s (144 k-points) on 4 vCPUs (Intel Xeon).", "r²SCAN single point with band energies (12 atoms, 36 k-points, bands at 77 k-points): 5 s on 16 vCPUs (Intel Xeon).", "r²SCAN single point with band energies, 2 runs (12 atoms, 36 k-points): 12 s (bands at 33 k-points) and 16 s (bands at 43 k-points) on 4 vCPUs (Intel Xeon).", "r²SCAN+SOC single point with band energies (12 atoms, 36 k-points, with a search for the band edges over many further k-points): 7 s on 16 vCPUs (AMD EPYC).", "Together these used 6.5 vCPU-minutes."]}}